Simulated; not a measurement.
{"formula": "HfVGa", "space_group": "I4/mmm", "property": "magnetocrystalline anisotropy and orbital moments", "method": {"name": "r²SCAN with spin–orbit coupling, in the projected form, by second variation, summed by tetrahedra, without the spins' canting", "program": "dft", "known_error": "On 20 ferromagnetic metals in our tests, given their measured structures and orders, it had the measured easy direction for 16 and the anisotropy constant within a factor of two for 10, but another order can reverse its sign. r²SCAN has no unique form for spins that can tilt. On 60 random magnets with small cells, in the DFT code but with smearing, older PAW data and coarser k-meshes, the spin–orbit part in its multicollinear form, which we trust less, differed from the projected form's by a median of 21%, and had the other sign for 6."}, "notes": ["In the calculated order, spins are opposed in half of the V–V pairs at 2.66 Å and in all at 3.76 Å. The real crystal's pattern can be another.", "With so heavy an element, second variation can be a third off a self-consistent result.", "The anisotropy is for 0 K, and includes the dipolar energy. We haven't tested the orbital moments against measurements."], "caution": "The crystal's structure or ground state is in some doubt; see the notes after the results.", "structure": {"cell": {"a": 3.756, "c": 14.516}, "sites": [["Hf", "4e", 0, 0, 0.1766], ["V", "4c", 0, 0.5, 0], ["Ga", "4e", 0, 0, 0.3705]], "relaxed_in": "r²SCAN", "starting_structure": "a calculated one, made by putting other elements into a structure from the Materials Project or the Crystallography Open Database and relaxing it with the learned potential PET-OMat"}, "values": {"anisotropy_constant_MJ_per_m3": 0.68, "anisotropy_energy_meV_per_magnetic_atom": 0.22, "easy_axis": "[1 −1 0]", "hard_axis": "c", "direction_is_clear_of_the_k_point_error": true, "orbital_moments_μB": {"spins along [1 −1 0]": {"V": -0.051}, "spins along [110]": {"V": -0.062}}}, "ground_state": {"method": "r²SCAN", "program": "dft", "energy_above_hull_meV_per_atom": 17, "magnetic_order": "antiferromagnetic"}, "notes_on_the_results": {"notes": ["Spin–orbit coupling is added to the collinear state by second variation. In r²SCAN the spin moments within atomic spheres are V ±1.50 μB.", "The easiest direction is [1 −1 0]. Spins along [110] cost 0.216 meV per magnetic atom more, and along c, the hardest, 0.434. The barrier between the first two is K = 0.68 MJ/m³, to within about 0.01 from the k-points and how they are summed. The order has less symmetry than the crystal, and this is for the domain whose spins are reversed by the shortest step along [1 −1 1] and kept by that along [111].", "In meV per magnetic atom, the energy along [110] less that along [1 −1 0] is made of +0.168 from spin–orbit coupling in second variation with smearing, −0.001 from removing the smearing and +0.049 from the dipolar fields between the atoms (without a sample's shape). Half the change in each element's spin–orbit energy is Hf +0.276, V −0.080, Ga −0.023. That splits what two elements cause together equally between them, and would add up to the first part if second order were exact.", "Orbital moments are means over a site's atoms, projected on orthogonalised (Löwdin) atomic orbitals, in second variation, and positive where parallel to the atom's spin.", "The dipolar part is summed over the spin density of the run without spin–orbit coupling. It leaves out each atom's field on itself, taking an atom to be all the points that lie nearest to it. With touching spheres as the atoms, it would be +0.051 meV per magnetic atom, in place of +0.049.", "In its projected form, r²SCAN sees the spin density only along the direction that is being tested, so a tilt of the spins away from that direction has no exchange field. Symmetry lets the spins cant when they lie along some of these directions. The projected form leaves out the energy of that canting, which can exceed the whole anisotropy, and reverse its sign.", "The finest k-mesh has 2,400 points. The directions' energies are summed on it by tetrahedra, which have no smearing but converge more slowly with the k-mesh. The density, the spin and orbital moments and the elements' shares have a Gaussian smearing of 0.1 eV. The PAW data and the cutoff, of 429 eV, are the defaults of the DFT code.", "The remaining notes are on the crystal's structure and ground state.", "Only some starts reach its moments, and DFT often gives such a metal moments that the real one lacks, so this one's may not be real.", "In its magnetic order, a distortion strains the crystal by up to 0.6%, which is averaged out in the structure that is given."]}, "run_times": {"this_property": ["r²SCAN single point (12 atoms, 300 k-points, spin-polarised): 39 s on 8 vCPUs (Intel Xeon).", "NumPy and SciPy, dipolar sum over the spin density: 5 s on 8 vCPUs (Intel Xeon).", "r²SCAN single point with force-theorem magnetic anisotropy, continued from the converged state (12 atoms, 300 k-points, 2,400-point k-mesh for the non-self-consistent bands, spin-polarised): 5.5 min on 8 vCPUs (Intel Xeon).", "Together these used 50 vCPU-minutes."]}}